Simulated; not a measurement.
{"formula": "Cu2FeO4", "space_group": "I4_1/amd", "property": "electric field gradients and quadrupole couplings", "method": {"name": "r²SCAN+U (U = 3 eV on Cu and 2.5 eV on Fe)", "program": "dft", "known_error": "In our tests on 74 crystals, none a known magnet or with a U, 83 quadrupole couplings lay typically 10% from the measured ones, but small ones can be far off, and in four salts with nearly degenerate d orbitals Fe's Mössbauer splittings were mostly 1.6 to 3 times too large."}, "notes": ["The gradients are for atoms at rest. Vzz is the tensor's principal value of largest size. A coupling is the size of eQVzz/h, for the isotope's tabulated quadrupole moment Q (Stone, IAEA, INDC(NDS)-0833, 2021).", "The gradients are those of the magnetic state, whose order, uneven filling of the orbitals or slight distortion can give a site a gradient or an asymmetry that the structure's symmetry forbids. Where it makes a site's atoms differ, the largest is given. An NQR line leaves out the hyperfine field of that order, which would split it.", "The remaining notes are on the crystal's structure and ground state.", "r²SCAN+U can choose the wrong magnetic order, or give one to a crystal that really has none."], "caution": "Some of these results are doubtful; see the notes after them.", "values": {"sites": {"Cu": {"Vzz_1e21_V_per_m2": -13.8, "asymmetry": 0.12, "Vzz_axis": "at 89° to its shortest bond (to O)", "isotope": "63Cu", "quadrupole_coupling_size_MHz": 73.6, "highest_NQR_line_MHz": 36.9}, "Fe": {"Vzz_1e21_V_per_m2": -3.08, "asymmetry": 0.0}, "O": {"Vzz_1e21_V_per_m2": -7.68, "asymmetry": 0.18, "isotope": "17O", "quadrupole_coupling_size_MHz": 4.76, "highest_NQR_line_MHz": 1.42}}}, "structure": {"origin_choice": 2, "cell": {"a": 5.53, "c": 10.047}, "sites": [["Cu", "8c", 0, 0, 0], ["Fe", "4b", 0, 0.25, 0.375], ["O", "16h", 0, 0.0185, 0.742]], "relaxed_in": "r²SCAN+U (U = 3 eV on Cu and 2.5 eV on Fe)", "starting_structure": "a calculated one from the Alexandria database"}, "ground_state": {"method": "r²SCAN+U", "program": "dft", "energy_above_hull_meV_per_atom": 100, "magnetic_order": "ferrimagnetic"}, "notes_on_the_results": {"notes": ["Among the atoms of Cu, Vzz lies along 4 different directions.", "By Löwdin's projections, Cu's d orbitals hold 9.23 electrons, and dxy + dx²−y² − (dxz + dyz)/2 − dz² is −0.66, with z along the axis of Vzz. These counts move charge from anions to cations, so they compare only between sites with like neighbours, and to about 0.03 electron. A positive imbalance makes Vzz more positive, but uneven p orbitals, which aren't counted, often outweigh it.", "At Fe and O, a coarser mesh of k-points may change the gradient by up to a quarter, or by 0.04 × 10²¹ V/m² where it is small.", "The remaining notes are on the crystal's structure and ground state.", "The electrons with a U may settle in several states, and this is the lowest that a search found in this cell.", "The crystal comes out as a metal with its U, which suits insulators: a U favours moments, and an order of charges or orbitals that would open a gap can be missed."]}, "run_times": {"this_property": ["r²SCAN+U single point with electric field gradients, 2 runs (14 atoms, spin-polarised): 23 s (600 k-points) and 48 s (1,600 k-points) on 16 vCPUs (AMD EPYC).", "r²SCAN+U single point (14 atoms, 600 k-points, spin-polarised): 28 s on 16 vCPUs (AMD EPYC).", "Together these used 26 vCPU-minutes."]}}